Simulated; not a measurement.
{"formula": "SrAu2(SO4)4", "space_group": "Fddd", "property": "relaxed structure and formation energy", "method": {"name": "r²SCAN", "program": "dft", "known_error": "On oxides and halides in our tests, it missed measured formation enthalpies by 0.07 eV per atom and volumes by 1% on average. Its competing phases and elements may have used any of our builds. Put on one zero, their energies agreed within 0.13 meV per atom in nine of ten, but about one magnetic run in fifty ended in another state."}, "notes": ["A learned potential took the relaxation's first steps, and DFT finished it. No distortion of lower symmetry was looked for, except any that an order of spins or orbitals brings, so the crystal may be unstable against one.", "The values with spin–orbit coupling rest on a further run, with no atom moved. All the others leave it out.", "The hull is built from a list of measured and predicted phases of these elements, in the same method. Most of those were relaxed by a learned potential and then loosely by DFT, which in a few left the potential's cell as it was.", "In our tests the cohesive energies of 22 transition metals missed by 0.4 eV per atom on average, and a compound carries its elements' errors in proportion.", "A label such as O1 counts that element's sites, in the structure's order.", "In our tests on compounds of Rh, Ir, Pd, Pt or Au with oxygen or a halogen, the gap in r²SCAN was typically 30 to 50% narrower than HSE06's, which may itself be too wide."], "structure": {"origin_choice": 2, "cell": {"a": 9.839, "b": 15.754, "c": 19.2}, "sites": [["Sr", "8a", 0.125, 0.125, 0.125], ["Au", "16d", 0.5, 0.5, 0.5], ["S", "32h", 0.0483, 0.3054, 0.9897], ["O", "32h", 0.0268, 0.3674, 0.7127], ["O", "32h", 0.0734, 0.0134, 0.2127], ["O", "32h", 0.0831, 0.0383, 0.6992], ["O", "32h", 0.1011, 0.3224, 0.3127]], "relaxed_in": "r²SCAN", "before_relaxation": {"source": "a calculated one from the Materials Cloud three-dimensional crystals database, as copied in the data set Massive Atomic Diversity", "space_group": "Fddd", "origin_choice": 2, "cell": {"a": 9.812, "b": 15.75, "c": 19.29}, "sites": [["Sr", "8a", 0.125, 0.125, 0.125], ["Au", "16d", 0.5, 0.5, 0.5], ["S", "32h", 0.0489, 0.306, 0.9908], ["O", "32h", 0.0264, 0.3663, 0.7117], ["O", "32h", 0.0746, 0.0127, 0.211], ["O", "32h", 0.083, 0.0381, 0.6998], ["O", "32h", 0.0998, 0.3233, 0.3118]]}}, "values": {"formation_energy_eV_per_atom": -1.365, "energy_above_hull_meV_per_atom": 0, "cohesive_energy_eV_per_atom": 4.23, "band_gap_eV": 2.21, "gap_is_direct": false, "least_direct_gap_eV": 2.27, "density_g_per_cm3": 3.86, "volume_Å3_per_atom": 16.17, "magnetic_order": "none", "formation_energy_with_spin_orbit_eV_per_atom": -1.372, "band_gap_with_spin_orbit_eV": 2.27, "least_direct_gap_with_spin_orbit_eV": 2.33, "dimensions_of_bonding": 3, "is_polar": false, "nearest_neighbours_Å": {"S–O": 1.44, "Au–O": 2.0, "Sr–O": 2.49}, "neighbours": {"Sr": "8 O (4 at 2.49 and 4 at 2.66 Å)", "Au": "4 O at 2.00 Å [AuO₄ square]", "S": "4 O (2 at 1.44 and 2 at 1.53 Å)", "O1 and O3": "1 S at 1.53 Å and 1 Au at 2.00 Å (S–O–Au 120 to 123°)", "O2 and O4": "1 S at 1.44 Å and 1 Sr at 2.49 to 2.66 Å"}, "lowest_mixture_of_other_formulas": [{"formula": "AuSO4", "space_group": "Pbca", "share_of_atoms": 0.522, "formation_energy_eV_per_atom": -0.924, "structure_is_from": "the Materials Project"}, {"formula": "SrS3O10", "space_group": "P2_1/c", "share_of_atoms": 0.304, "formation_energy_eV_per_atom": -1.731, "structure_is_by_analogy": true}, {"formula": "SrSO4", "space_group": "Pnma", "share_of_atoms": 0.13, "formation_energy_eV_per_atom": -2.422, "structure_is_from": "the Materials Project"}, {"formula": "O2", "space_group": "C2/m", "share_of_atoms": 0.043, "formation_energy_eV_per_atom": -0.028, "structure_is_from": "the Materials Project"}], "energy_above_that_mixture_meV_per_atom": -39}, "notes_on_the_results": {"notes": ["Through its 8 O, Sr shares corners with 8 S. Through its 4 O, Au shares corners with 4 S. Through its 4 O, S shares corners with 2 Sr and 2 Au.", "The formation energy is relative to fcc Sr (ferromagnetic in r²SCAN, unlike the real metal; the moments lower that metal by about 8 meV per Sr atom), fcc Au, orthorhombic S₈ and O₂ molecules.", "Another structure of this formula, one built by analogy with a form of BaAu₂S₄O₁₆, in space group C2/m, lies 2 meV per atom below the crystal, which counts as a tie, and its volume is about 6% smaller.", "Another structure of this formula, one from the Materials Project in space group C2/c, is level with the crystal, and has nearly the same volume.", "No moments survive from a start with parallel spins.", "The band gap is indirect, from Γ to a point near k = (0.57, 0, 0). The least direct gap lies at Γ. Here k is in the reciprocal axes of the conventional cell."]}, "run_times": {"relaxation_and_ground_state": ["The learned potential PET-MAD, first guess at the structure, which DFT may not use (46 atoms): 17 s on 4 vCPUs (Intel Xeon).", "r²SCAN single point, 2 runs (46 atoms): 17 s (16 k-points, spin-polarised) and 17 s (63 k-points) on 16 vCPUs (AMD EPYC).", "r²SCAN single point (46 atoms, 12 k-points): 25 s on 4 vCPUs (AMD EPYC).", "r²SCAN relaxation (46 atoms, 16 k-points, 7 steps): 21 s on 16 vCPUs (AMD EPYC).", "r²SCAN single point with band energies, 2 runs (46 atoms, 16 k-points): 17 s (bands at 12 k-points) and 31 s (bands at 49 k-points) on 16 vCPUs (AMD EPYC).", "r²SCAN+SOC single point with band energies (46 atoms, 12 k-points, bands at 10 k-points): 40 s on 16 vCPUs (AMD EPYC).", "Together these used 41 vCPU-minutes."]}}